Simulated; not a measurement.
{"formula": "Ca5SnS6", "space_group": "C2/m", "property": "effective masses", "method": {"name": "r²SCAN without spin–orbit coupling or phonons, as the bare bands' conductivity masses, averaged over each edge's carriers at 300 K", "program": "The DFT code and BoltzTraP2 26.3.1", "known_error": "In our tests against HSE06 with spin–orbit coupling, r²SCAN's mean masses were 8% off for the electrons of 12 semiconductors and 13% off for the holes of nine, which were mostly too light."}, "notes": ["A carrier's mass is the harmonic mean over directions.", "The distance to the next band is the least at one k-point, among the states within 0.1 eV of the edge.", "Coordinates of k are in the reciprocal axes of the conventional cell.", "The remaining notes are on the crystal's structure and ground state.", "The gap in r²SCAN is typically 20 to 30% too narrow, by our tests."], "structure": {"cell": {"a": 7.02, "b": 12.158, "c": 7.015, "beta": 109.49}, "sites": [["Ca", "2a", 0, 0, 0], ["Ca", "4g", 0, 0.3351, 0], ["Ca", "4h", 0, 0.1672, 0.5], ["Sn", "2d", 0, 0.5, 0.5], ["S", "4i", 0.2454, 0, 0.7534], ["S", "8j", 0.2462, 0.1694, 0.247]], "relaxed_in": "r²SCAN", "starting_structure": "a calculated one from the Alexandria database"}, "values": {"electron_mass_mₑ": 0.47, "electron_masses_by_direction_mₑ": {"along [101]": 0.44, "along b": 0.45, "along [10−1]": 0.51}, "electron_density_of_states_mass_mₑ": 0.99, "effective_density_of_conduction_states_at_300_K_per_cm3": 2.5e+19, "conduction_bottom_at": "zone-boundary point k = (0, 1, 0)", "distance_to_the_next_conduction_band_eV": 0.64, "hole_mass_mₑ": 2.8, "hole_masses_by_direction_mₑ": {"at 4° from [101]": 1.5, "along b": 4.5, "at 4° from [10−1]": 5.3}, "hole_density_of_states_mass_mₑ": 4.5, "effective_density_of_valence_states_at_300_K_per_cm3": 2.4e+20, "valence_top_at": "zone-boundary point k = (0, 0, 0.5)", "distance_to_the_next_valence_band_eV": 1.11}, "ground_state": {"method": "r²SCAN", "program": "dft", "energy_above_hull_meV_per_atom": 33, "magnetic_order": "none"}, "run_times": {"this_property": ["r²SCAN single point with band energies, 6 runs (12 atoms, 36 k-points): from 9 s (bands at 64 k-points) to 21 s (bands at 295 k-points) on 16 vCPUs (AMD EPYC), summing to 83 s.", "BoltzTraP2, band interpolation and Boltzmann transport (12 atoms, 3 bands, 708 irreducible k-points): 20 s on 4 vCPUs (AMD EPYC).", "Together these used 23 vCPU-minutes."]}}